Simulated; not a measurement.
{"formula": "Cu2PtSn", "space_group": "Pmmn", "property": "relaxed structure and formation energy", "method": {"name": "r²SCAN", "program": "our DFT code", "known_error": "On alloys and other crystals with few anions or none in our tests, it missed measured formation enthalpies by 0.05 eV per atom and volumes by 1.5% on average. Its competing phases and elements may have used any of our builds. Put on one zero, their energies agreed within 0.13 meV per atom in nine of ten, but about one magnetic run in fifty ended in another state."}, "notes": ["A learned potential took the relaxation's first steps, and DFT finished it. No distortion of lower symmetry was looked for, except any that an order of spins or orbitals brings, so the crystal may be unstable against one.", "The values with spin–orbit coupling rest on a further run, with no atom moved. All the others leave it out. In our tests on six compounds, our DFT code and VASP differed by 0.01 eV per atom on average in the coupling's effect on the formation energy.", "The hull is built from a list of measured and predicted phases of these elements, in the same method. Most of those were relaxed by a learned potential and then loosely by DFT, which in a few left the potential's cell as it was.", "In our tests the cohesive energies of 22 transition metals missed by 0.4 eV per atom on average, and a compound carries its elements' errors in proportion.", "The states at the Fermi level are averaged over about 0.1 eV.", "The formation energy is relative to fcc Cu, fcc Pt and grey Sn.", "Our list of phases has no other structure of this formula, so none was compared.", "r²SCAN puts grey tin, the reference for Sn, about 0.1 eV per atom too far below white tin, the metal (against the real difference in Mehl et al., arXiv:2010.07168). So a metal's formation energy can be about 0.1 eV too high for each Sn atom, as our fit to measured intermetallics also finds, with a wide scatter. That changes its energy above the hull only where elemental Sn is a competing phase."], "structure": {"origin_choice": 2, "cell": {"a": 4.409, "b": 5.509, "c": 4.887}, "sites": [["Cu", "4e", 0.25, 0.0018, 0.1453], ["Pt", "2a", 0.25, 0.25, 0.6694], ["Sn", "2b", 0.25, 0.75, 0.6593]], "relaxed_in": "r²SCAN", "before_relaxation": {"source": "a calculated one from the Open Quantum Materials Database", "space_group": "Pmmn", "origin_choice": 2, "cell": {"a": 4.439, "b": 5.551, "c": 4.948}, "sites": [["Cu", "4e", 0.25, 0.0019, 0.1449], ["Pt", "2a", 0.25, 0.25, 0.673], ["Sn", "2b", 0.25, 0.75, 0.655]]}}, "values": {"formation_energy_eV_per_atom": -0.187, "energy_above_hull_meV_per_atom": 117, "cohesive_energy_eV_per_atom": 4.37, "band_gap_eV": 0.0, "states_at_fermi_level_per_eV_per_atom": 0.36, "unenhanced_sommerfeld_coefficient_mJ_per_K2_per_mol_of_atoms": 0.86, "density_g_per_cm3": 12.34, "volume_Å3_per_atom": 14.84, "magnetic_order": "none", "formation_energy_with_spin_orbit_eV_per_atom": -0.167, "band_gap_with_spin_orbit_eV": 0.0, "states_at_fermi_level_with_spin_orbit_per_eV_per_atom": 0.37, "dimensions_of_bonding": 3, "is_polar": false, "nearest_neighbours_Å": {"Cu–Cu": 2.62, "Cu–Pt": 2.7, "Pt–Sn": 2.73}, "neighbours": {"Cu": "4 Cu (2 at 2.62, 1 at 2.73 and 1 at 2.77 Å), 4 Pt (1 at 2.70, 2 at 2.76 and 1 at 2.90 Å) and 4 Sn (1 at 2.75, 2 at 2.76 and 1 at 2.87 Å) [anticuboctahedron]", "Pt": "8 Cu (2 at 2.70, 4 at 2.76 and 2 at 2.90 Å) and 4 Sn (2 at 2.73 and 2 at 2.75 Å) [anticuboctahedron]", "Sn": "4 Pt (2 at 2.73 and 2 at 2.75 Å) and 8 Cu (2 at 2.75, 4 at 2.76 and 2 at 2.87 Å) [anticuboctahedron]"}, "shortest_distances_of_other_pairs_Å": {"Sn–Sn": 3.86, "Pt–Pt": 3.9}, "lowest_mixture_of_other_formulas": [{"formula": "PtSn", "space_group": "P6_3/mmc", "share_of_atoms": 0.5, "formation_energy_eV_per_atom": -0.607, "structure_is_from": "the Materials Project"}, {"formula": "Cu", "share_of_atoms": 0.5}], "energy_above_that_mixture_meV_per_atom": 117}, "notes_on_the_results": {"notes": ["No lower state came from starting with parallel or opposed spins."]}, "run_times": {"relaxation_and_ground_state": ["The learned potential PET-MAD, first guess at the structure, which DFT may not use (8 atoms): 11 s on 4 vCPUs (AMD EPYC).", "Our DFT code, r²SCAN single point, 7 runs (8 atoms): from 9 s (72 k-points, spin-polarised) to 48 s (256 k-points, spin-polarised, light settings) on 4 vCPUs, summing to 2.8 min.", "Our DFT code, r²SCAN single point, 4 runs (16 atoms, 128 k-points, spin-polarised, light settings): 9 to 30 s each on 16 vCPUs, summing to 83 s.", "Our DFT code, r²SCAN relaxation, 2 runs (8 atoms, 5 steps): 16 s (336 k-points) and 22 s (756 k-points) on 16 vCPUs (Intel Xeon).", "Our DFT code, r²SCAN single point with band energies (8 atoms, 360 k-points, bands at 320 k-points): 8 s on 16 vCPUs (Intel Xeon).", "Our DFT code, r²SCAN single point with density of states (8 atoms, 192 k-points, 1,536-point k-mesh for the density of states): 14 s on 16 vCPUs (Intel Xeon).", "Our DFT code, r²SCAN+SOC single point with density of states (8 atoms, 192 k-points, 1,536-point k-mesh for the density of states): 50 s on 16 vCPUs (Intel Xeon).", "Together these used 63 vCPU-minutes."]}}